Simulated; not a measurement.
{"film": "amorphous In₂O₃", "defect": "a doubly ionised oxygen vacancy", "series": "Oxygen vacancies in whole cells of amorphous In–Ga–Zn oxides, from film to film", "method": "Plane-wave PAW DFT in our DFT code, at the one k-point (¼, ¼, ¼) and at the film's own fixed lattice. r²SCAN found the structures, with the middle of a smooth cutoff at 330 eV in the searches and then at 540 eV. HSE06, DD-PBE0 and HISS are single points at those structures, at 510 eV. DD-PBE0 has 1/ε∞ = 0.243 of exact exchange, by the film's calculated ε∞, and HISS is a double range-separated hybrid. An even number of electrons was relaxed without spin, and then tested for a lower magnetic state in r²SCAN, but not in the hybrids. \"HSE06, relaxed\" has each structure converged again in HSE06. The search alone was at the k-point (½, ½, ½). A site is named by the metals about its O in the perfect film. A vacancy's site is the O's place that is left over when all O are matched to those by the least movement. The vacancy was relaxed at every O, and again with each near O halfway into it. Further starts came from a learned potential, which relaxed nine hard shakes at every O, and annealed the 16 lowest sites for 16 ps at up to 900 K. The neutral vacancy was relaxed at every O and about the lowest ionised forms, with metals drawn together, but had no anneal of its own, which may raise the level. A neutral form counts only if it keeps its electrons, though one that gives them to the conduction band may lie lower. A minimum or a hop wasn't kept if its atoms that move over 0.5 Å (16 or more, for a neutral form) form a chain across the cell, and so join their own images. A glass can relax for good when it's disturbed. So at low or limiting minima the defect was undone and the film relaxed, and any gain of over 0.05 eV was added back there, and at each minimum that is nearer to that film than to the first. That test can miss a gain, so a low site may still owe some of its depth to one. It can also find a gain that a form hadn't taken, which puts that form too high. A vacancy's O was put back in its own place and in other holes, 24 of them for the lowest sites. A minimum's chain across the cell was counted from the first film. But once the search had ended, up to two refused minima of charge +2 were tested further, if they lay over 0.05 eV under the lowest and had no chain as counted from a film that had relaxed for good. Each was kept if it stayed that low after more tests for a gain, and also after allowing for its change against plain vacancies in a cell four times as large. A gain that those tests found was also added back at any kept minimum that is nearer to its film than to every earlier one. The table's energies are r²SCAN single points at 540 eV on the search's structures. An O's lowest minimum may also be one that the search for hops came upon, and the low sites were searched hardest. The cell's lowest were relaxed again at 540 eV. A linear fit of ours, of the hybrids' energies to interatomic distances, then picked any further minima of charge +2 that a hybrid might put under the lowest, and up to three of those were converged too. One was passed over if it lay in another relaxed film, or if its own or a neighbour's undoing showed a gain in r²SCAN, or by that fit one of over half its depth in a hybrid. No value is the fit's. A formation energy has the Fermi level at the same method's conduction edge, with the atoms at rest, counts O from ½O₂ and H from ½H₂, and has Kumagai and Oba's correction for a charge's images, as the mean over the cell's converged structures at that charge. The level is the Fermi level at which the lowest forms that were found at the two charges tie, wherever they lie in the cell. It's counted from that edge, so one in the gap is negative. Lengths, charges and harmonic wavenumbers are r²SCAN's. In, Ga and Zn count as bonded to O within 2.65, 2.35 and 2.5 Å, and to H within 2.45, 2.2 and 2.25. A bond to O is broken or made if it passes that by 0.15 Å on both sides.", "film's_making": "The film is modelled by 7 cubic, periodic and stoichiometric cells of 180 atoms, with no surface and no hydrogen of their own. A learned potential cooled each from a melt, at 30 K/ps from 1,900 to 700 K, at no pressure. Most compositions were cooled more slowly, but those like this one then tend to crystallise. 5 more of this film's cells were dropped for beginning to crystallise. r²SCAN relaxed the cells to zero pressure, though a cube keeps a shear stress of about 1 GPa, and aged them: it put a vacancy (neutral, and +2) or a proton at each O, or a hydride beside each metal atom, relaxed, undid that and relaxed again, and kept any form that was over 0.04 eV lower with no O–O or metal–metal bond. A wider search can still find lower ones. A sputtered or ALD film isn't made so, and its structure may differ.", "known_errors": "In six cells of different compositions, r²SCAN's search for the ionised vacancy went on with more starts at every O, about 65% more hops and a longer anneal at 1,000 K, which lowered the lowest site in two, by 0.05 and 0.15 eV (2 and 10% of the long-range barrier). None of those cells was of lowered density. A minimum that is nearer to several relaxed films than to the first takes the greatest of their gains, which may be too much. At the search's own sites every method takes r²SCAN's gain, which the lowest has in about a third of the cells. Some of a site's depth in a hybrid may be a gain of the film's that r²SCAN lacks. The remaining tests were of defects at single sites in such films. Forms in five compositions were relaxed again in cells eight times as large, in r²SCAN at the lower cutoff and with no new search. Some bare vacancies then gave their electrons to the band, and fell by 0.4 to 1.5 eV (30% of r²SCAN's gap or more), so the small cell can hold forms that a film wouldn't. They were all three neutral ones whose filled level lay within 0.3 eV of the conduction edge, three of 13 from there to 0.7, and seven of nine at +1 within 0.6, but none of 13 deeper forms. With electrons kept at the defect, 39 levels moved by 0.05 eV (root mean square; 4% of that gap), and 81 formation energies by 0.06, but 20 others, in which more than five atoms move over 0.5 Å, by 0.18 (15%). At the same structures, 16 r²SCAN levels differed in VASP by 0.04 eV, and 40 formation energies by 0.07 (root mean squares; 3 and 5% of the gap). From each method's conduction edge, 29 levels lay on average 0.57 eV higher in r²SCAN than in the RPA with G₀W₀'s edge, and 0.40 higher in HSE06 (19 and 14% of G₀W₀'s gap). DD-PBE0's and HISS's differed from the RPA's by 2 and 5% of it (root mean squares), though their gaps are 17% wider.", "lab_check": "We found no measured thermodynamic level or formation energy of this defect in an amorphous film, so those and their trends with composition are unchecked. In crystalline ZnO, each method makes the vacancy deep, with no stable +1 charge, as is observed. Its filled level's depth there was 32% (1.0 eV) less than its absorption peak's energy in HSE06, which misses our bar of 0.8 eV, and 9 to 11% less in DD-PBE0 and HISS. With no bar set, 53 neutral vacancies' filled levels in amorphous InGaZnO₄ were compared with the mean optical depths of states in two sorts of transistor, which were put down to vacancies only by comparison with DFT. On average HSE06's were 17 and 31% too shallow, DD-PBE0's 36 and 13% too deep, and HISS's within 15%. HSE06's gap of amorphous InGaZnO₄ is 21% under measured ones, and DD-PBE0's and HISS's are 8 to 9% over.", "cell": {"name": "cell 7", "atoms": "In72 O108", "side_Å": 13.59, "film's_density_g/cm³": 6.77, "defects_per_cm³": "4e+20"}, "table_in_r²SCAN": {"columns": "the O that was taken out and its metals; after a plain relaxation, the O whose place is vacant, the furthest move of an atom in Å and the energy; and the energy of the lowest minimum that was found with the first O's place vacant. Energies are in eV, over the table's lowest.", "rows": ["72 In4 72 0.5 1.31 1.04", "73 In4 73 0.8 0.80 0.67", "75 In3 75 2.2 1.28 1.28", "76 In4 76 0.5 1.86 1.77", "77 In3 77 1.2 1.25 0.98", "78 In4 78 0.9 1.43 1.43", "79 In3 79 0.8 0.98 0.49", "80 In4 80 1.2 0.99 0.99", "81 In3 81 1.0 1.28 1.22", "82 In3 82 1.5 1.17 1.17", "83 In4 83 0.8 0.58 0.58", "84 In3 84 0.4 1.73 1.73", "85 In4 112 2.7 1.29 none", "86 In3 86 1.0 1.09 1.06", "87 In3 87 0.6 1.67 1.67", "88 In4 88 1.7 1.14 1.14", "89 In4 89 0.3 2.14 2.14", "90 In4 90 0.6 1.73 1.73", "91 In4 91 0.8 2.27 2.27", "92 In4 92 0.9 1.84 1.69", "93 In4 93 1.3 2.03 1.77", "94 In3 94 0.8 2.43 1.45", "95 In3 95 1.5 0.89 0.89", "96 In3 96 0.8 1.21 0.75", "97 In4 97 0.9 1.67 1.43", "98 In4 72 1.6 1.26 2.37", "99 In3 73 2.5 0.82 1.50", "100 In4 100 1.0 2.50 2.50", "101 In4 101 0.7 2.22 1.74", "102 In3 102 0.6 2.35 2.35", "103 In4 103 0.8 1.94 1.94", "104 In4 104 1.1 2.02 2.02", "105 In4 105 0.5 2.00 2.00", "106 In3 86 1.7 1.77 none", "107 In3 107 1.3 1.70 1.56", "108 In4 108 1.0 1.49 1.49", "109 In4 109 1.1 1.46 1.46", "110 In4 110 0.6 1.01 0.59", "111 In4 111 0.9 2.16 1.14", "112 In4 112 0.9 1.29 1.29", "114 In3 153 1.8 2.21 none", "115 In4 115 0.7 2.20 2.14", "116 In3 116 0.4 1.95 1.95", "117 In3 117 0.9 2.04 2.04", "118 In3 118 0.9 1.82 1.82", "119 In3 119 1.4 1.06 1.06", "120 In4 120 0.8 2.14 2.14", "121 In4 121 0.8 1.56 0.98", "122 In4 122 1.6 1.03 1.03", "123 In3 123 0.8 0.88 0.58", "124 In3 124 1.0 2.49 2.49", "125 In3 125 0.7 1.59 1.59", "126 In4 126 0.5 1.66 1.43", "127 In3 127 0.6 0.79 0.79", "128 In3 128 0.9 1.99 1.99", "129 In4 129 0.7 1.67 1.67", "130 In4 130 1.0 2.35 2.27", "131 In4 83 2.3 0.58 none", "132 In3 132 0.8 1.90 1.90", "133 In4 133 1.5 2.22 2.22", "134 In3 134 0.8 2.10 1.55", "135 In4 72 2.5 1.31 none", "136 In4 136 0.8 1.99 1.85", "137 In3 137 1.3 1.28 0.52", "138 In4 138 0.7 1.69 1.69", "139 In3 139 0.9 1.40 1.27", "140 In3 140 0.6 1.99 1.99", "141 In4 141 0.8 1.82 1.55", "142 In3 142 0.3 1.31 1.29", "143 In4 143 0.9 1.97 1.97", "144 In4 144 1.5 1.69 1.69", "145 In4 145 1.1 1.46 0.95", "146 In4 146 0.9 2.09 2.02", "147 In3 147 0.7 0.72 0.67", "148 In3 148 2.1 1.48 1.48", "149 In4 127 2.5 0.79 1.05", "150 In4 150 0.4 2.04 2.04", "151 In4 151 1.0 0.62 0.59", "152 In3 152 0.7 1.35 1.35", "153 In4 153 0.4 1.55 1.55", "154 In4 72 3.0 1.31 2.60", "155 In4 155 0.8 1.89 1.56", "156 In4 156 1.4 1.89 1.88", "157 In3 157 1.1 0.57 0.00", "158 In3 109 1.6 1.56 1.80", "159 In3 159 0.7 1.92 1.92", "160 In3 160 0.6 2.12 2.12", "161 In3 161 0.6 2.47 2.47", "162 In4 162 0.9 2.82 2.82", "163 In4 163 0.7 1.97 1.93", "164 In3 164 1.4 1.09 0.58", "165 In4 165 0.4 1.51 1.51", "166 In4 166 1.5 2.12 1.98", "167 In4 167 0.6 1.74 1.64", "168 In3 168 0.9 2.08 2.08", "169 In4 169 0.5 2.11 1.85", "170 In3 170 0.7 2.00 1.24", "171 In4 171 0.9 2.06 2.06", "172 In4 172 0.6 3.00 3.00", "173 In3 164 2.0 0.59 0.74", "174 In4 174 0.8 2.54 2.53", "175 In4 80 1.4 0.99 0.28", "176 In4 99 1.9 1.53 1.46", "177 In4 127 2.1 0.79 0.41", "178 In4 178 1.1 1.69 1.69", "179 In4 179 1.1 0.77 0.72"], "after_a_plain_relaxation": {"mean_eV": 1.62, "standard_deviation_eV": 0.54, "mean_by_metals_eV": {"In3": "1.54 at 43 sites", "In4": "1.68 at 63 sites"}}}, "O_whose_plain_relaxation_failed_or_spanned_the_cell": {"In4": 1, "In3": 1}, "cell's_gap_eV": {"r²SCAN": 1.05, "HSE06": 2.04, "DD-PBE0": 2.67, "HISS": 3.0, "HSE06, relaxed": 2.14}, "lowest_at_charge_+2": [{"site": "O 157 (In3)", "its_metals_in_the_perfect_film_(and_how_many_O_each_has)": "In at 2.03 Å (4 O), In at 2.13 Å (6 O), In at 2.15 Å (5 O)", "film's_change": {"furthest_move": "In by 1.40 Å", "move_over_0.5_Å": "3 In and 3 O", "bonds_broken": "4 In–O", "bonds_made": "5 In–O"}, "atoms_within_3.5_Å_xyz": "O -0.42 1.49 -0.60; In 0.33 1.94 1.22; In -2.12 0.56 -1.05; O -2.69 -0.84 0.31; O -0.84 1.15 2.73; O 2.30 -1.72 1.42; In -1.87 -2.06 1.78; O 1.00 0.72 -3.07; O 2.13 1.42 2.10; In 0.69 2.53 -2.10", "formation_energy_eV": {"r²SCAN": 0.92, "HSE06": 1.09, "DD-PBE0": 1.64, "HISS": 2.09, "HSE06, relaxed": 1.16}}, {"site": "O 175 (In4)", "its_metals_in_the_perfect_film_(and_how_many_O_each_has)": "In at 2.12 Å (4 O), In at 2.13 Å (5 O), In at 2.21 Å (6 O), In at 2.23 Å (5 O)", "film's_change": {"furthest_move": "O by 1.56 Å", "move_over_0.5_Å": "10 O and 1 In", "bonds_broken": "5 In–O", "bonds_made": "6 In–O"}, "atoms_within_3.5_Å_xyz": "O -0.63 -1.59 -0.20; O 1.70 0.45 -0.17; O -0.68 1.66 0.53; In -2.05 -0.04 0.00; In 0.77 0.82 1.84; In 1.41 -1.70 0.03; In 0.23 1.68 -1.47; O 1.51 -1.07 2.14; O -2.14 0.80 -1.91; O 0.43 0.28 -2.99", "formation_energy_eV": {"r²SCAN": 1.2, "HSE06": 1.37, "DD-PBE0": 1.93, "HISS": 2.5, "HSE06, relaxed": 1.42}, "notes": ["Converging it again in HSE06 moved an atom by 0.4 Å, to the same structure as another site, so the two count once in relaxed HSE06."]}], "lowest_at_charge_0,_from_224_starts": [{"site": "O 95 (In3)", "trapped_electrons": {"of_the_highest_filled_level": "In with 3 O has 17% (and gains 0.56 e), In with 3 O has 16% (and gains 0.54 e)", "closest_of_those_metals": "In–In at 2.76 Å, against 3.62 in the perfect film"}, "film's_change": {"furthest_move": "In by 0.76 Å", "move_over_0.5_Å": "1 In and 1 O", "bonds_broken": "1 In–O", "bonds_made": "1 In–O"}, "atoms_within_3.5_Å_xyz": "In -0.50 1.28 0.05; In -0.05 -0.92 1.66; O 0.54 -2.09 -0.94; O -1.24 0.93 -1.93; O 1.53 0.69 -1.95; In 0.13 -0.74 -2.51; O 0.19 3.02 0.91; O -2.28 2.05 1.13; O -2.46 -2.17 -0.28; O -2.01 -0.87 2.57; O -0.04 -2.97 1.60", "formation_energy_eV": {"r²SCAN": 1.92, "HSE06": 1.88, "DD-PBE0": 1.87, "HISS": 2.38, "HSE06, relaxed": 1.84}}, {"site": "O 82 (In3)", "trapped_electrons": {"of_the_highest_filled_level": "In with 4 O has 18% (and gains 0.56 e), In with 4 O has 17% (and gains 0.49 e)", "closest_of_those_metals": "In–In at 2.74 Å, against 3.33 in the perfect film"}, "film's_change": {"furthest_move": "In by 0.60 Å", "move_over_0.5_Å": "1 In", "bonds_made": "1 In–O"}, "atoms_within_3.5_Å_xyz": "In -0.84 -1.51 0.13; In 0.70 0.21 1.61; O 1.16 1.99 0.33; In 0.44 2.07 -1.66; O 0.18 0.25 -2.75; O 0.64 -2.79 -1.07; O -2.39 -0.83 1.76; O -2.05 -2.03 -1.48; O 3.05 -0.93 -0.85; O -0.38 1.78 2.85; O 2.83 0.37 1.97; In 3.29 1.10 -0.07; O 0.07 -0.95 3.36", "formation_energy_eV": {"r²SCAN": 2.63, "HSE06": 2.45, "DD-PBE0": 2.45, "HISS": 2.86, "HSE06, relaxed": 2.44}}], "level_(+2/0)_from_the_conduction_edge_eV": {"r²SCAN": 0.5, "HSE06": 0.4, "DD-PBE0": 0.11, "HISS": 0.14, "HSE06, relaxed": 0.34}, "methods_agree_on_its_sign": true, "notes": ["The defect was undone at 45 minima of charge +2, and gains of up to 0.88 eV were added back at 52 of all 520."], "run_times": ["rough r²SCAN relaxations of a search, in our DFT code, 94 runs (179 to 180 atoms): 52 to 830 s each on 8 vCPUs (AMD EPYC, Intel Xeon).", "relaxations with a learned potential, and not DFT, 2 runs (179 atoms): 97 to 105 s each on one shared H100.", "anneals by molecular dynamics, and relaxations with a learned potential, and not DFT, 2 runs (179 atoms): 362 to 365 s each on one shared H100.", "r²SCAN single points at the search's sites, with the search for lower states, in our DFT code (179 atoms): 96 s on one H100.", "r²SCAN single points at the search's sites, with the search for lower states, in our DFT code, 6 runs (179 atoms): 36 to 105 s each on one H200.", "rough r²SCAN relaxations of a search, in our DFT code, 27 runs (179 atoms): 23 to 48 s each on one H200.", "rough r²SCAN relaxations of a search, in our DFT code (179 atoms): 51 s on one H100.", "r²SCAN relaxation and single point, in our DFT code, 6 runs (179 to 180 atoms): 13 to 17 s each on one H200.", "single points in HSE06, DD-PBE0, HISS, with the search for lower states, in our DFT code, 16 runs (179 to 180 atoms): 37 to 59 s each on one H200.", "HSE06 relaxation and single point, in our DFT code, 5 runs (179 atoms): 21 to 26 s each on one H200.", "HSE06 relaxation and single point, in our DFT code (180 atoms): 21 s on one H100.", "single points in r²SCAN, HSE06, DD-PBE0, HISS, with the search for lower states, in our DFT code (180 atoms): 144 s on one H200.", "single points in HSE06, with the search for lower states, in our DFT code (180 atoms): 45 s on one H200.", "the whole cell's rough r²SCAN force constants, by finite differences, in our DFT code, 13 runs (179 atoms): 137 to 193 s each on one H200.", "r²SCAN saddle search and single point, in our DFT code, 9 runs (179 atoms): 13 to 19 s each on one H200.", "HSE06 saddle search and single point, in our DFT code, 10 runs (179 atoms): 31 to 72 s each on one H200.", "r²SCAN saddle search and single point, in our DFT code (179 atoms): 18 s on one H100.", "the molecule O₂ in each method, in our DFT code (2 atoms): 53 s on one H200.", "r²SCAN saddle search and single point, in our DFT code, 3 runs (179 atoms): 328 to 573 s each on 8 vCPUs (AMD EPYC, Intel Xeon).", "single points in HSE06, DD-PBE0, HISS, with the search for lower states, in our DFT code, 3 runs (179 atoms): 46 to 50 s each on one H100.", "HSE06 saddle search and single point, in our DFT code, 3 runs (179 atoms): 42 to 80 s each on one H100.", "the whole cell's rough r²SCAN force constants, by finite differences, in our DFT code, 3 runs (179 atoms): 155 to 162 s each on one H100."]}